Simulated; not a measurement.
{"formula": "BiInSe2", "space_group": "R3m", "property": "surface energy and band edges", "of": {"face": "(0 1 -1 2)", "terminations": ["Se, with Bi at 0.67 Å beneath it as cut", "In, with Se at 0.61 Å beneath it as cut"]}, "method": {"name": "r²SCAN+rVV10 on a slab", "program": "dft"}, "notes": ["The cut breaks 5.9 Bi–Se (2.89 to 3.03 Å) and 5.9 In–Se (3.03 to 3.47 Å) bonds per nm², for the two new faces together.", "The slab's two sides differ, so its energy and stress are their means, and any pair of numbers is in the order of the terminations.", "The slab is bare and stoichiometric. A learned potential (PET-OMat) chose its cut.", "The values leave out spin–orbit coupling.", "The remaining notes are on the crystal's structure and ground state.", "The ground state's two gaps alone don't show whether spin–orbit coupling has inverted the bands.", "Without spin–orbit coupling, the gap in r²SCAN+rVV10 of a compound of Pb, Bi or Po can be far wider than the real one, as it is in PbTe and Bi₂Te₃.", "With spin–orbit coupling a gap in r²SCAN+rVV10 is usually too narrow, unless the bands are inverted, so it needn't be nearer the real one than the gap without."], "caution": "Some of these results are doubtful; see the notes after them.", "structure": {"cell": {"a": 4.157, "c": 23.44}, "sites": [["Bi", "3a", 0, 0, 0], ["In", "3a", 0, 0, 0.1759], ["Se", "3a", 0, 0, 0.4023], ["Se", "3a", 0, 0, 0.5879]], "relaxed_in": "r²SCAN+rVV10", "starting_structure": "a calculated one from the Alexandria database", "slab": {"atoms": 28, "thickness_A": 24.1, "surface_cell": {"a": 4.16, "b": 8.17, "gamma": 90.0}}}, "values": {"mean_surface_energy_J_per_m2": null, "ionisation_energy_eV": null, "electron_affinity_eV": null}, "ground_state": {"method": "r²SCAN+rVV10", "program": "dft", "energy_above_hull_meV_per_atom": 115, "magnetic_order": "none"}, "notes_on_the_results": {"notes": ["As cut, the slab seems to have an electric field inside, from a polar cut or from charge that passes between its sides, and it wasn't relaxed. Another termination of this face needn't have one. Such a field tilts a slab's levels, and makes its energy depend on its thickness. So its figures are unreliable, and none is given as a value.", "The remaining notes are on the crystal's structure and ground state.", "Another structure of this formula, one built by analogy with a form of TlBiSe₂, in space group R-3m, lies 26 meV per atom below the crystal."], "on_the_method": {"known_error": "None applies, since it gives no value."}}, "run_times": {"this_property": ["The learned potential PET-OMat, first guess at the structure, which DFT may not use (4 atoms): 7 s on 4 vCPUs (AMD EPYC).", "The learned potential PET-OMat, screening and relaxations of candidate slabs, 5 runs (at most 128 atoms): from 32 s (1 face) to 1.8 min (13 faces) on 16 vCPUs, summing to 4.7 min.", "r²SCAN+rVV10 single point, 26 runs: from 26 s (12 atoms, 169 k-points, cell with vacuum) to 8.1 min (64 atoms, 39 k-points, cell with vacuum) on 16 vCPUs, summing to 54 min.", "r²SCAN+rVV10 single point, 14 runs: from 6 s (4 atoms, 245 k-points) to 2.3 min (4 atoms, 1,729 k-points) on 4 vCPUs, summing to 7.8 min.", "r²SCAN+rVV10 relaxation in a fixed cell, 2 runs (12 k-points, cell with vacuum, 6 steps): 66 s (40 atoms) and 85 s (56 atoms) on 16 vCPUs (AMD EPYC).", "r²SCAN+rVV10 single point with band energies (56 atoms, 14 k-points, bands at 21 k-points, cell with vacuum): 5.6 min on 16 vCPUs (Intel Xeon).", "r²SCAN+rVV10 single point with band energies (4 atoms, 196 k-points, bands at 1 k-point): 4 s on 4 vCPUs (AMD EPYC).", "HSE06 single point with band energies (4 atoms, 196 k-points, bands at 7 k-points): 24 s on 16 vCPUs (AMD EPYC).", "HSE06 single point (40 atoms, 4 k-points, cell with vacuum): 4.5 min on 16 vCPUs (Intel Xeon).", "Together these used 20 vCPU-hours.", "These runs were for 10 cuts of its faces together."]}}